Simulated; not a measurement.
{"formula": "CaPd2Ga2", "space_group": "I4/mmm", "property": "plasma frequency and Fermi velocity", "method": {"name": "r²SCAN", "program": "The DFT code and BoltzTraP2 26.3.1", "known_error": "In our tests on 28 metals, its plasma frequencies missed the measured ones by 13% in the median and were mostly too high, most of all in the magnets Fe and FeSn, at 1.7 and 2.6 times the measured."}, "notes": ["BoltzTraP2 interpolated the bands from 210 irreducible k-points. The sums over the Fermi surface are at 300 K, without spin–orbit coupling. The plasma frequency is Drude's, unscreened. All electrons are taken to have one mean free path λ, which isn't calculated. Correlations that make electrons heavier are left out."], "caution": "The crystal's structure or ground state is in some doubt; see the notes after the results.", "structure": {"cell": {"a": 4.186, "c": 10.659}, "sites": [["Ca", "2a", 0, 0, 0], ["Pd", "4d", 0, 0.5, 0.25], ["Ga", "4e", 0, 0, 0.3795]], "relaxed_in": "r²SCAN", "starting_structure": "a calculated one from the Open Quantum Materials Database"}, "values": {"plasma_frequency_eV": 5.01, "rms_fermi_velocity_1e5_m_per_s": 6.46, "resistivity_times_mean_free_path_1e-16_ohm_m2": 13.8, "lowest_plasma_frequency_eV": 4.84, "highest_plasma_frequency_eV": 5.35, "resistivity_times_mean_free_path_along_best_axis_1e-16_ohm_m2": 13.4, "resistivity_times_mean_free_path_along_worst_axis_1e-16_ohm_m2": 14.7}, "ground_state": {"method": "r²SCAN", "program": "dft", "energy_above_hull_meV_per_atom": 19, "magnetic_order": "none"}, "notes_on_the_results": {"notes": ["The plasma frequency is 4.84 eV in the ab plane and 5.35 along c, with a root mean square of 5.01. On their own k-mesh, these sums have 0.43 states per eV and atom at the Fermi level.", "The resistivity times λ is 13.4 × 10⁻¹⁶ Ω m² in the ab plane and 14.7 along c, with a harmonic mean of 13.8.", "The remaining notes are on the crystal's structure and ground state.", "Another structure of this formula, one from Alexandria in space group P4/nmm, lies 7 meV per atom below the crystal."]}, "run_times": {"this_property": ["r²SCAN single point with band energies, 3 runs (5 atoms, 512 k-points): from 14 s (bands at 89 k-points) to 46 s (bands at 320 k-points) on 4 vCPUs (Intel Xeon), summing to 81 s.", "BoltzTraP2, band interpolation and Boltzmann transport, 2 runs (5 atoms, 5 bands): 9 s (89 irreducible k-points) and 11 s (210 irreducible k-points) on 4 vCPUs (AMD EPYC).", "Together these used 6.7 vCPU-minutes."]}}